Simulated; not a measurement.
{"formula": "SrFeRuAs2", "space_group": "I-4m2", "property": "altermagnetism and spin splitting", "method": {"name": "r²SCAN", "program": "dft", "known_error": "Its classing of a given order agreed with a second analysis for all 137 antiferromagnets in our tests, so it is as sure as the calculated order and structure."}, "notes": ["In the calculated order, spins are opposed in all of the Fe–Fe pairs at 4.00 Å and in none at 5.66 Å. The real crystal's pattern can be another.", "The remaining notes are on the crystal's structure and ground state.", "r²SCAN puts the magnetic metals Cr, Fe and Co too low in energy beside many of their compounds, so one that has been made can seem unstable, most of all where that element is among its competing phases.", "r²SCAN can give a metal moments that are too large, or that the real one lacks, and can choose the wrong order."], "values": {"is_altermagnet": false, "largest_spin_moment_within_a_sphere_μB": 2.75}, "structure": {"cell": {"a": 3.999, "c": 12.346}, "sites": [["Sr", "2a", 0, 0, 0], ["Fe", "2c", 0, 0.5, 0.25], ["Ru", "2d", 0, 0.5, 0.75], ["As", "4e", 0, 0, 0.3612]], "relaxed_in": "r²SCAN", "starting_structure": "a calculated one from the Open Quantum Materials Database"}, "ground_state": {"method": "r²SCAN", "program": "dft", "energy_above_hull_meV_per_atom": 59, "magnetic_order": "antiferromagnetic"}, "notes_on_the_results": {"notes": ["It isn't an altermagnet, since a translation takes one spin's atoms to the other's, which makes the two spins' bands the same at every k-point. None of the orders that were searched is one."]}}